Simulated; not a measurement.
{"what": "One Ar atom of 50 eV hits bare Mo(110), along the normal, as an ion from a plasma would", "aimed_at": "point 2 of an evenly scattered sequence", "series": "Other records change one of the energy, the projectile, the angle, the aim and the surface.", "method": "Born–Oppenheimer dynamics on r²SCAN forces from plane-wave PAW DFT in VASP, at a cutoff of 400 eV, with the PAW files Mo_sv_GW and Ar_GW, the Γ point, Gaussian smearing of 0.2 eV and no dipole correction. Our script moved the atoms by velocity Verlet, with a varying time step. The slab was relaxed in r²SCAN, to forces of 0.03 eV/Å, and starts at rest, with no thermal or zero-point motion. The Ar arrives as a neutral atom with 50 eV far from the surface, and stands for an ion that has been neutralised on its way in. The atoms at the slab's back are on weak springs, with friction and a mass of at least 16 daltons, so that they take up the shock as a deep solid would. Atoms over 5.4 Å to the side of the first contact have a weaker friction, which takes up what would have spread sideways, unless the projectile has touched them or they're off their sites. Spin-polarised states are tried as atoms come loose, but only for H and for those with two or more unpaired electrons when free, and not always for fast ones, which can be taken out from 1 Å beyond a bond's length. If a trial's state is lower, and the atom or group that gains the moment is loose, that gets the difference back as motion, having been pulled back by too high a state. Otherwise the difference is lost. Whatever comes clear of the slab is taken out of the cell, and its energy is corrected for the rest of its way by calculating it and the slab apart. The run ends 60 fs after the last atom had 1 eV or was on its way out, or at a limit of time or steps. It goes on for up to 510 fs after the hardest collision while a halogen, or a projectile heavier than He, is driven in and most of the energy is potential, since it may then rebound. This one first stopped at 477 fs, and was continued in case a displaced atom had been slow only at its turning point. If a bond has changed, an atom other than H is over 2 Å from its place, or the slab has gained or lost an atom, it's then relaxed with its back held, which is a sudden quench.", "surface": "The slab was cut from the bulk crystal, with 5 atomic layers. The lowest 2 are held at the bulk's places. For this impact it was repeated sideways, to 2.17 times the area. The cell is Mo₁₃₀, over 182 Å², and 8.8 Å thick. Here only 26 atoms count as its back, and the rest are free.", "known_errors": "This is one trajectory, and no yield or mean. The first collision changes smoothly with the aim and the energy, but what leaves and what damage stays can change wholly with a shift of a few tenths of an Å, as a real surface's vibrations would bring. The surface is undamaged, where one under a plasma is soon disordered. The electrons stay in their ground state, so an ion's neutralisation energy and any heating of the electrons are left out. Along the part of its path that lies no more than 1 Å outside the slab, Lindhard and Scharff's formula puts the projectile's loss to them at 2.6 eV (5% of its energy), which is only a rough guide for so slow an atom. The usual cells' sizes and frictions were tested with the learned potential NEP89 and a ZBL repulsion, on 780 impacts of Ar at 25 to 75 eV on 13 surfaces, against cells of about 800 to 1,500 atoms, which for the amorphous ones were wider but no deeper. The projectile's fate was the same in 97%, and the energy that it kept differed by a mean 0.4% of the impact's. Where either cell lost an atom off its top, both lost as many in about 70%. The counts of broken bonds differed by 28% of their mean. In r²SCAN this method passed our check against measured scattering and trapping of noble gases on Pt and W, which doesn't test damage or sputtering. For Xe of 4 to 14 eV on Pt(111), the 89 of 96 trajectories that left at the measured angles lost a mean 47% of their energy, against 53% measured at 800 K (Rettner, Barker and Bethune, Phys. Rev. Lett. 67, 2183 (1991), read off a later replot). Their mean error was 11% of the loss, and 34% of its larger changes, of which 94% had the right sign. That met the mark that we had set beforehand. Of He atoms of 8, 15 and 25 eV on W(100), in a narrower cell of 64 atoms with the c(2×2) reconstruction, 0 of 32, 4 of 32, 9 of 32 weren't reflected, which a thin slab and a short run overstate, against 1%, 6%, 20% measured (van Gorkum and Kornelsen, Radiat. Eff. 52, 25 (1980)). That met the mark that we had set beforehand.", "depths": "Depths count down from the host's top, which is the highest atom of its own elements in the slab at rest, outside any loose molecule, and are negative above that. Bonds are judged by distance.", "first_atoms_near_the_line_of_flight_in_r²SCAN": [{"atom": "Mo", "depth_Å": 0.0, "off_the_line_by_Å": 1.56, "bonded_to": "10 Mo", "its_shortest_bond_Å": 2.64, "Bader_charge_e": -0.06}, {"atom": "Mo", "depth_Å": 0.0, "off_the_line_by_Å": 1.68, "bonded_to": "10 Mo", "its_shortest_bond_Å": 2.64, "Bader_charge_e": -0.06}, {"atom": "Mo", "depth_Å": 0.0, "off_the_line_by_Å": 1.73, "bonded_to": "10 Mo", "its_shortest_bond_Å": 2.64, "Bader_charge_e": -0.06}, {"atom": "Mo", "depth_Å": 2.12, "off_the_line_by_Å": 0.66, "bonded_to": "14 Mo", "its_shortest_bond_Å": 2.64, "Bader_charge_e": 0.06}], "outcome_in_r²SCAN": "The Ar is reflected, and keeps 6.58 eV (13.2% of its energy). Nothing else leaves within 645 fs. No bond is left broken or new.", "the_trajectory_in_r²SCAN": {"fs": 645, "steps": 177, "the_projectile's_greatest_depth_Å": 0.89, "its_closest_approaches_Å": {"Mo": 1.46}, "what_came_clear": [{"what": "Ar", "through": "the top", "clear_after_fs": 136, "kinetic_energy_far_away_eV": 6.58, "degrees_from_the_normal": 5, "turned_by_degrees": 175, "cost_of_the_rest_of_its_way_when_taken_out_eV": 0.04}], "greatest_kinetic_energy_of_one_of_the_slab's_atoms_eV": {"Mo": {"in_the_trajectory": 20.42, "from_a_head-on_collision_of_two_free_atoms": 41.51}}, "where_the_energy_is_at_the_end_eV": {"the_motion_of_all_that_left": 6.58, "the_motion_of_all_that_stayed": 7.94, "potential_energy": 13.06, "taken_up_by_friction": 22.69, "lost_by_the_total's_error": -0.27}, "some_steps": {"columns": ["fs", "the projectile's depth, Å", "its kinetic energy, eV", "its nearest atom, Å", "the slab's kinetic energy, eV", "the potential energy, eV"], "rows": [[0.8, -3.92, 50.03, "Mo 4.22", 0.0, -0.03], [5.0, -3.27, 49.97, "Mo 3.63", 0.0, 0.04], [9.2, -2.62, 49.61, "Mo 3.05", 0.0, 0.38], [13.4, -1.97, 48.45, "Mo 2.52", 0.0, 1.53], [17.7, -1.32, 44.46, "Mo 2.05", 0.04, 5.47], [22.4, -0.68, 33.28, "Mo 1.74", 0.71, 16.02], [27.9, -0.05, 23.6, "Mo 1.74", 5.07, 21.35], [34.2, 0.58, 17.12, "Mo 1.64", 11.47, 21.27], [38.5, 0.86, 2.17, "Mo 1.46", 18.77, 29.26], [48.8, 0.65, 4.67, "Mo 2.31", 31.43, 14.07], [75.6, -0.58, 5.63, "Mo 2.43", 21.93, 22.62], [111.1, -2.52, 6.6, "Mo 3.50", 12.62, 30.44], [134.0, -3.82, 6.62, "Mo 4.51", 7.5, 34.1], [178.3, null, null, null, 11.53, 26.37], [644.8, null, null, null, 7.94, 13.06]]}}, "the_hardest_collision": {"about": "The step with the greatest force on the projectile, before anything had left. Its potential energy counts from the slab at rest and the projectile far away, and is a single point in each method on r²SCAN's structures. ", "fs": 38.5, "depth_Å": 0.86, "nearest_atom": "Mo", "distance_Å": 1.46, "r²SCAN_force_eV_per_Å": 74.9, "the_projectile's_kinetic_energy_eV": 2.17, "potential_energy_eV": {"r²SCAN": 29.25, "r²SCAN+rVV10": 28.99, "PBEsol": 27.6, "RPBE": 30.25}, "the_methods'_spread": "2.65 eV, which is 5% of the impact's energy"}, "starting_structure": {"about": "36 atoms at and beneath the first contact, relaxed in r²SCAN. All places are in Cartesian Å, with x and y from the aim, and z from the host's top. The line of flight crosses x = y = 0 at z = 2.00.", "cell": [[8.532, -10.725, 0.0], [13.745, 4.022, 0.0], [0.0, 0.0, 22.8]], "atoms": ["Mo -0.69 1.40 0.00", "Mo 1.68 0.06 0.00", "Mo -1.17 -1.28 0.00", "Mo 1.20 -2.62 0.00", "Mo 2.15 2.74 0.00", "Mo -3.54 0.06 0.00", "Mo -0.22 4.08 0.00", "Mo -3.06 2.74 0.00", "Mo 4.04 -1.28 0.00", "Mo -1.64 -3.96 0.00", "Mo 4.52 1.40 0.00", "Mo -4.01 -2.62 0.00", "Mo 3.57 -3.96 0.00", "Mo 0.73 -5.30 0.00", "Mo 0.25 -0.61 -2.12", "Mo 0.73 2.07 -2.12", "Mo -2.12 0.73 -2.12", "Mo 3.10 0.73 -2.12", "Mo -2.59 -1.95 -2.12", "Mo 2.62 -1.95 -2.12", "Mo -0.22 -3.29 -2.12", "Mo -1.64 3.41 -2.12", "Mo 1.20 4.75 -2.12", "Mo 3.57 3.41 -2.12", "Mo -4.49 2.07 -2.12", "Mo -4.96 -0.61 -2.12", "Mo 2.15 -4.63 -2.12", "Mo 5.47 -0.61 -2.12", "Mo -3.07 -4.63 -2.12", "Mo -0.70 1.40 -4.37", "Mo 1.67 0.06 -4.37", "Mo -1.17 -1.28 -4.37", "Mo 1.20 -2.62 -4.37", "Mo 2.15 2.74 -4.37", "Mo -3.54 0.06 -4.37", "Mo -0.22 4.08 -4.37"]}, "run_times": ["r²SCAN relaxation in VASP, 2 runs (130 atoms): 4,029 to 4,378 s each on 32 vCPUs (AMD EPYC).", "single points of a free atom or molecule in VASP, in several spin states (r²SCAN) (1 atoms): 32 s on 16 vCPUs (AMD EPYC).", "a leg of a r²SCAN trajectory in VASP, 6 runs (131 atoms): 2,302 to 12,444 s each on 32 vCPUs (AMD EPYC, Intel Xeon).", "r²SCAN relaxation in VASP, after an impact, 2 runs (130 atoms): 4,751 to 9,124 s each on 32 vCPUs (AMD EPYC).", "single points in VASP (r²SCAN, r²SCAN+rVV10, PBEsol, RPBE), 2 runs (130 to 131 atoms): 1,370 to 2,795 s each on 32 vCPUs (AMD EPYC).", "single points of a free atom or molecule in VASP, in several spin states (r²SCAN, r²SCAN+rVV10, PBEsol, RPBE) (1 atoms): 54 s on 16 vCPUs (AMD EPYC).", "r²SCAN single point in VASP, with Bader's charges by critic2 (130 atoms): 1,314 s on 32 vCPUs (AMD EPYC)."]}